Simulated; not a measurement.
{"formula": "La5Pd2Ga", "space_group": "I4/mcm", "property": "optical response and colour of a metal", "method": {"name": "r²SCAN", "program": "dft", "known_error": "In our tests on 21 metals, its reflectance near 633 nm missed the measured one by 4 percentage points in the median, but by 19 to 28 in copper, TiN and AuAl₂, and in an earlier test by 38 in VN."}, "notes": ["The spectrum is that of independent particles, without local fields or spin–orbit coupling. The free electrons' damping isn't calculated, but taken as 0.1 eV. The transitions between bands are smeared by 0.1 eV, and their lifetimes, which would smooth peaks and dips, are left out.", "A reflectance is a flat surface's at normal incidence, and the colour is that of its mirror reflection in daylight. They and ε are means over polarisations. The film is free-standing and has that mean ε, and the sunlight is AM1.5G. The sphere is far smaller than the wavelength, and a value for a range is a mean over photon energy.", "r²SCAN misplaces the f levels of La, so the transitions from or to them are unreliable.", "The lowest plasmon is taken as the first energy at which ε₁ rises through zero with an ε₂ under 2, or under 5 if that zero is sharp. The strongest peak of energy loss can lie far higher. Over 8 eV ε₁ often grazes zero, so the plasmon can be many eV wide, and another zero could have counted. Its energy hasn't been tested against measurement."], "structure": {"cell": {"a": 8.162, "c": 13.677}, "sites": [["La", "4c", 0, 0, 0], ["La", "16l", 0.1622, 0.6622, 0.1451], ["Pd", "8h", 0.3702, 0.8702, 0], ["Ga", "4a", 0, 0, 0.25]], "relaxed_in": "r²SCAN", "starting_structure": "a calculated one from the Alexandria database"}, "values": {"unscreened_plasma_energy_of_free_electrons_eV": 1.78, "least_unscreened_plasma_energy_over_polarisations_eV": 1.65, "polarisation_of_plasmon_and_onset": "across c", "lowest_plasmon_eV": 11.15, "interband_onset_eV": null, "reflectance_percent": {"450 nm": 52, "550 nm": 62, "633 nm": 63, "650 nm": 63}, "permittivity_at_633_nm": {"ε1": -8.2, "ε2": 19}, "interband_ε2": {"0.5 eV": 110, "0.75 eV": 78, "1 eV": 47, "1.25 eV": 36, "1.5 eV": 28, "2 eV": 18, "3 eV": 8.0, "5 eV": 6.4}, "plasmonic_quality_−ε1/ε2_at_633_nm": 0.45, "colour_CIELAB": {"L*": 83, "a*": -2, "b*": 8, "C*": 8}, "sunlight_absorbed_by_an_opaque_piece_percent": 36, "daylight_through_a_10_nm_film_percent": 27, "width_of_hyperbolic_range_eV": 0.0, "absorption_of_a_small_sphere_in_water_um2_per_um3": {"400 to 700 nm": 23, "700 to 1350 nm": 4.3}, "mean_interband_ε2_from_800_to_2500_nm": 56}, "ground_state": {"method": "r²SCAN", "program": "dft", "energy_above_hull_meV_per_atom": 27, "magnetic_order": "none"}, "notes_on_the_results": {"notes": ["The free electrons' plasma energy is 1.78 eV (1.8 across c and 1.7 along c). The plasmon is given for light polarised across c, where the crystal conducts best. With the transitions between bands, the lowest plasmon lies at 11.15 eV, where that polarisation's ε₁ rises through zero and ε₂, with the free electrons' part, is 0.67.", "Up to 8 eV, the mean ε₂ of the transitions between bands has a local peak of 9.5 at 4.1 eV. For light polarised across c, the ε₂ of the transitions between bands is already over 1 at 0.3 eV, the lowest energy that is looked at, so no onset is given. A clear window, in which it stays under 1 just above the plasmon, is looked for only where the plasmon lies under 5 eV.", "The absorption of a small sphere of it in water has no strong, clear peak between 0.5 and 5 eV, but rises to 79 μm² per μm³ by 5 eV. The sphere's plasmon needs ε₁ near −3.5 and a small ε₂.", "From 0.45 eV to 0.74 eV, ε₁ is negative for one polarisation and positive for another, and that is the widest of several such stretches. But to count as hyperbolic it has to be larger in size than ε₂ in both, and no such range is 0.05 eV wide. Within that stretch it comes nearest at 0.65 eV, where ε is −17 + 96i across c and 15 + 87i along c."]}, "run_times": {"this_property": ["r²SCAN single point with independent-particle optics (16 atoms, 128 k-points, 369 bands, k·p interpolation between the k-points): 15 min on 4 vCPUs (Intel Xeon)."]}}